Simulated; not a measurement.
{"formula": "CsKUF6", "space_group": "P312", "property": "refractive index and optical absorption", "method": {"name": "r²SCAN+U by independent particles, moved to HSE06's gap, without excitons, local fields, phonons or spin–orbit coupling", "program": "dft", "known_error": "We have no test on magnets, and in our tests on 54 other crystals with direct gaps over 1.2 eV, it missed the refractive index measured below the gap by 3% on average."}, "notes": ["In a magnet one shift for all transitions is crude, and those within an ion's own shell, which colour many such crystals, are missing. With uranium, spin–orbit coupling could lower the edge by anything from almost nothing to about 1.2 eV, and no value from this spectrum is corrected for that. If p, d or f levels of uranium form a band edge, spin–orbit coupling mixes them, which can brighten a weak or forbidden transition, though not one that parity forbids. r²SCAN+U misplaces the f levels of uranium, so the transitions from or to them are unreliable.", "Spin–orbit coupling, which is left out, splits a partly filled f shell, and may change the gap and this spectrum markedly.", "The onsets share the error of HSE06's gap. We have no test on such magnets, and in our tests on four magnetic dioxides of actinides HSE06 missed the measured gap by 0.3 eV on average.", "The remaining notes are on the crystal's structure and ground state.", "The ground state's moments on uranium are the spins alone, without the orbital moments that spin–orbit coupling brings. The real moments on uranium, and their order, may be quite different, or they may vanish.", "In our tests on UO₂, CeO₂ and CeF₃, the gap in r²SCAN+U was about 1 to 3 eV too narrow (against the measured gaps in Chen and Kaltsoyannis, J. Phys. Chem. C 126, 11426, 2022; Lukens et al., Chemical Science, 2023; and Itoh et al., Journal of Luminescence, 2009).", "With spin–orbit coupling a gap in r²SCAN+U is usually too narrow, so it needn't be nearer the real one than the gap without.", "r²SCAN+U can choose the wrong magnetic order, or give one to a crystal that really has none."], "caution": "The crystal's structure or ground state is in some doubt; see the notes after the results.", "structure": {"cell": {"a": 6.638, "c": 5.872}, "sites": [["Cs", "1a", 0, 0, 0], ["K", "1d", "1/3", "2/3", 0.5], ["U", "1f", "2/3", "1/3", 0.5], ["F", "6l", 0.4007, 0.0511, 0.7067]], "relaxed_in": "r²SCAN+U (U = 1 eV on uranium)", "starting_structure": "a calculated one from the Alexandria database"}, "values": {"refractive_index_at_long_wavelengths": 1.41, "electronic_permittivity": 1.97, "refractive_index_at_589_nm": 1.41, "refractive_index_at_589_nm_by_polarisation": {"across c": 1.42, "along c": 1.4}, "birefringence_at_long_wavelengths": 0.016, "birefringence_at_589_nm": 0.017, "abbe_number": 71, "onset_of_direct_absorption_at_1_per_μm_eV": 6.49, "onset_above_band_gap_eV": 2.91, "onset_of_direct_absorption_at_10_per_μm_eV": 6.61, "direct_absorption_at_589_nm_per_μm": 0, "efficiency_of_an_ideal_solar_cell_0.5_μm_thick_by_direct_absorption_percent": 0.0}, "ground_state": {"method": "r²SCAN+U", "program": "dft", "energy_above_hull_meV_per_atom": 91, "magnetic_order": "ferromagnetic", "kind_of_order_is_decided_in_this_method": false}, "notes_on_the_results": {"notes": ["Every transition is moved up by 1.39 eV, which makes the least direct gap 3.59 eV, as in HSE06. That is also its band gap.", "The transition across r²SCAN+U's least direct gap, at M, is forbidden or nearly so: its Kane energy 2|p|²/m is under 0.01 eV. No transition at that point up to 3.0 eV higher has a mean Kane energy of 1 eV.", "Direct absorption that is under 1 per μm, but can still matter in a thick piece, begins at the least direct gap of 3.59 eV.", "The polarisations' onsets lie close together: their spread, from where one reaches 1 per μm to where all do, is 0.07 eV.", "Up to 11 eV, the mean ε₂, smoothed by 0.1 eV, has 7 peaks, of which the lowest in energy and the most prominent are 0.55 at 6.7 eV, 0.94 at 9.2 eV, 0.94 at 9.6 eV and 1.3 at 10.2 eV.", "The remaining notes are on the crystal's structure and ground state.", "The magnetic order is undecided, since the lowest states are too close to rank with confidence."]}, "run_times": {"this_property": ["HSE06 single point with band energies, 2 runs (9 atoms, 4×4×4 k-mesh, bands at 2 k-points, spin-polarised): 2.9 to 12 min each on 16 vCPUs (Intel Xeon).", "PBEsol+U single point, 2 runs (9 atoms, 12 k-points, spin-polarised): 18 to 22 s each on 4 vCPUs (Intel Xeon).", "PBEsol+U search for the lowest filling of the orbitals (9 atoms, 12 k-points, spin-polarised, light settings): 2.2 min on 4 vCPUs (Intel Xeon).", "r²SCAN+U single point with independent-particle optics, 2 runs (9 atoms, 288 k-points, spin-polarised): 5.2 min (1 k-point for the optics, 29 empty bands) and 63 min (54 empty bands, k·p interpolation between the k-points) on 4 vCPUs (Intel Xeon).", "Together these used 8.8 vCPU-hours."]}}